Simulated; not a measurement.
{"material": "amorphous SiO₂/largely crystalline HfO₂ with an oxide layer of 50% Tb and 50% Ti", "family": "dipole layers between amorphous silica and largely crystalline hafnia", "design": {"dopant": "Tb", "codopant": "Ti", "share": 50}, "added_cations_1e14_per_cm2": {"Tb": 3.63, "Ti": 3.63}, "method": "Learned potentials made this structure. NEP89 quenched the two films, and PET-MAD relaxed them, and then, with every mass set to 25 u, melted the middle of the stack at 5000 K, held it at 3200 K for 4.5 ps, cooled it to 1400 K in 9 ps and then to 100 K, and relaxed it. r²SCAN in our DFT code at 500 eV (PAW, Γ point, dipole correction) then relaxed it for up to 12 steps, towards 0.12 eV/Å. Atoms tagged 0 stayed where the potentials put them, and those tagged 2 moved as one body. The undoped stacks' and crystalline oxides' values were calculated beforehand in our DFT code, with the same PAW files. A threshold shift is the vacuum step of a blank, which is the same stack with a layer of HfO₂, less this stack's. The learned potential is poor for open 4f shells, so it melted Y in place of Tb, and only the DFT relaxation tells the two apart. There Tb is trivalent, with its 4f electrons held in the core, so their levels are left out of the gap.", "check_against_measurements": "This method missed its check: for six elements, differences between mean shifts were 0.32 V off, where 0.25 was allowed and predicting no change gives 0.44. That supports a large change's direction, and not its size. The other quantities are unchecked. No measured shift was compared for Tb. Measured with Ti alone, in other stacks: about +0.25 V for 1 nm of its oxide (Maeng et al., Applied Physics Letters 96, 082905, 2010).", "limits": "There is no silicon channel, gate metal or fixed charge, and the layer was put at the interface by hand. The potentials have no explicit long-range electrostatics. PET-MAD's energies favour large dipoles more than r²SCAN's do, so it probably exaggerates differences between layers. The slab's free faces can set its gap. The melt's height is fixed by an assumed volume for each oxide, which the added thickness mostly repeats.", "note": "This is one small glass. Its step scatters from glass to glass by 0.6 to 1.2 V, depending on the layer, so only the mean of many is a prediction. A state's shares are as our DFT code divides it among the atoms, and another division would give other shares.", "caution": "Some of these results are doubtful; see the notes after them.", "zero_of_the_shifts": "The blank only adds HfO₂ to HfO₂, which should shift nothing, yet its vacuum step lies 0.26 ± 0.05 V from that of the stack with no layer, for an unknown cause. So the zero of these shifts is unsure by about that much, and those from the blank were mostly more negative than the measured ones. This layer's mean shift is negative from the blank and positive from the stack with no layer, so the calculation doesn't show which way it moves a threshold.", "threshold_shift_of_all_cells_V": {"mean": -0.234, "standard_error": 0.068, "cells": 128, "mean_from_the_stack_with_no_layer": 0.031}, "r2SCAN": {"vacuum_step_hafnia_less_silica_eV": -2.764, "slab_gap_eV": 2.744, "highest_filled_state_shares": {"O": 0.94, "Si": 0.04, "Hf": 0.0, "Ti": 0.0, "Tb": 0.01}, "lowest_empty_state_shares": {"O": 0.2, "Si": 0.0, "Hf": 0.03, "Ti": 0.77, "Tb": 0.01}, "threshold_shift_V": 1.337, "largest_force_left_eV_per_angstrom": 0.472, "dopants": {"Tb": {"effective_coordination_number": 5.95, "oxygen_bond_angstrom": 2.312, "share_of_its_oxygens_on_Si": 0.6, "share_of_its_oxygens_on_Hf": 0.35}, "Ti": {"effective_coordination_number": 3.82, "oxygen_bond_angstrom": 1.843, "share_of_its_oxygens_on_Si": 0.59, "share_of_its_oxygens_on_Hf": 0.29}}, "Si_O_Si_bridges": 39, "oxygens_on_one_Si": 18, "O_O_bonds": 0}, "structure_from_the_learned_potentials": {"cell_angstrom": [10.5, 10.5, 29.0], "elements": "O Si Si Si O O O Si O O O Si Si O Si O Si Si Si O Si O O Si O O O Si Si O O O O O Si O O Si O O Si O O O O Si O O Si O O O O Si O Si O O O Si Si O O Si O O O O O O O O O O O O O O O Hf O O O Hf O O O Hf O O Hf O Hf O O O O Hf O O O Hf O O Hf O O Hf Hf Hf O O O Hf O Hf O O O O O Hf Hf Hf Hf O O O Hf Hf O O Hf O O O Hf Hf Hf O Hf O O O O Ti O O O Tb O O Tb Tb O Ti Tb O O Ti O O O Ti O O", "tags": "0011110000011011100100011010011000111010011111001101010011111000110111101221211111121212122121112112222112212112212122121212211112221222112122211111111111111111111111", "positions_angstrom": [[3.377, 3.662, 5.841], [4.443, 4.417, 6.825], [7.074, 6.459, 9.052], [5.267, 0.575, 14.875], [7.335, 9.61, 11.216], [1.364, 7.592, 14.801], [4.053, 10.207, 8.29], [3.452, 9.07, 7.287], [10.32, 10.194, 5.655], [0.429, 7.787, 6.938], [9.6, 4.135, 7.152], [3.005, 9.987, 11.932], [4.713, 0.435, 9.596], [0.727, 4.237, 5.197], [1.702, 4.157, 15.193], [4.046, 1.873, 9.766], [0.657, 8.091, 11.188], [1.226, 7.245, 8.286], [0.24, 4.218, 8.271], [1.778, 5.129, 13.905], [5.361, 7.169, 6.769], [0.87, 9.965, 8.11], [9.397, 2.346, 5.164], [6.765, 3.169, 15.308], [0.738, 1.329, 9.951], [4.699, 8.564, 6.383], [6.392, 4.922, 12.749], [9.644, 3.925, 5.566], [10.428, 0.563, 8.785], [1.762, 9.236, 11.226], [8.994, 0.097, 9.429], [4.219, 6.012, 6.702], [7.773, 5.666, 7.797], [6.551, 6.678, 5.777], [0.737, 2.829, 10.59], [4.452, 4.228, 11.016], [10.187, 3.696, 9.672], [0.819, 9.331, 6.609], [1.546, 5.137, 16.493], [2.749, 7.837, 8.124], [1.814, 3.294, 6.044], [8.049, 7.396, 9.957], [0.148, 2.919, 12.09], [2.428, 0.841, 12.512], [4.893, 6.814, 11.792], [0.891, 6.462, 13.672], [6.019, 4.172, 6.432], [0.948, 5.666, 8.382], [7.703, 0.449, 10.38], [6.333, 0.674, 9.508], [9.992, 1.498, 7.531], [7.322, 7.58, 12.643], [1.41, 1.772, 5.634], [3.705, 3.435, 9.837], [2.364, 9.515, 6.159], [7.235, 5.285, 6.287], [9.835, 6.251, 14.103], [2.158, 3.535, 10.328], [0.517, 7.712, 9.646], [5.552, 5.332, 11.46], [8.122, 8.215, 11.371], [4.112, 3.984, 8.35], [5.928, 7.349, 8.297], [10.37, 1.303, 5.95], [6.45, 5.42, 10.092], [8.089, 1.624, 11.447], [1.483, 3.366, 7.642], [0.271, 3.272, 15.105], [4.297, 10.078, 10.92], [9.678, 8.496, 11.717], [3.621, 8.936, 13.076], [8.346, 4.826, 5.171], [1.606, 10.156, 16.103], [3.431, 5.249, 22.019], [10.43, 10.498, 22.016], [3.338, 1.167, 18.217], [6.93, 7.776, 21.828], [9.898, 3.6, 17.908], [6.625, 4.067, 18.652], [3.534, 7.92, 19.601], [5.181, 6.64, 20.145], [1.634, 1.325, 20.177], [6.221, 9.926, 14.172], [10.431, 3.775, 23.404], [1.693, 9.03, 19.654], [8.679, 2.481, 23.776], [6.961, 1.036, 18.454], [1.68, 1.111, 22.298], [9.775, 1.059, 13.8], [5.18, 7.733, 23.784], [3.431, 3.773, 23.401], [8.758, 1.257, 20.151], [5.182, 1.11, 22.298], [1.545, 3.785, 19.61], [1.826, 6.568, 20.085], [5.785, 2.089, 14.644], [3.429, 2.522, 21.815], [8.709, 10.398, 18.326], [5.13, 1.631, 20.092], [1.684, 4.921, 23.835], [3.43, 10.495, 22.012], [8.68, 6.367, 22.316], [1.68, 2.481, 23.769], [8.055, 3.544, 14.286], [2.002, 5.326, 18.416], [8.681, 10.178, 23.832], [10.431, 5.251, 22.023], [6.873, 7.882, 19.654], [10.429, 9.03, 23.411], [1.666, 10.354, 18.057], [3.626, 6.552, 17.975], [5.18, 2.48, 23.77], [10.423, 2.526, 21.817], [8.569, 5.199, 18.614], [5.181, 4.92, 23.834], [10.446, 7.889, 19.663], [10.421, 7.777, 21.829], [8.678, 7.734, 23.79], [8.678, 9.033, 19.838], [6.929, 2.524, 21.816], [6.925, 6.478, 18.128], [8.68, 1.114, 22.301], [7.089, 2.5, 19.776], [5.183, 6.362, 22.312], [6.932, 3.773, 23.404], [7.99, 7.767, 15.561], [5.19, 9.193, 19.889], [8.74, 3.79, 20.056], [5.132, 0.061, 18.392], [3.43, 9.029, 23.407], [6.932, 5.249, 22.02], [1.682, 10.176, 23.829], [10.401, 2.522, 19.657], [5.179, 10.176, 23.83], [1.678, 7.734, 23.782], [8.682, 4.922, 23.836], [5.337, 5.26, 17.7], [3.248, 2.525, 19.696], [6.931, 9.028, 23.41], [7.734, 2.622, 16.507], [1.681, 6.363, 22.312], [6.931, 10.496, 22.016], [3.428, 7.774, 21.827], [8.62, 6.56, 20.15], [2.759, 2.993, 15.227], [9.295, 3.564, 16.172], [8.755, 5.288, 16.425], [5.186, 7.441, 14.619], [1.138, 6.878, 12.144], [3.195, 8.745, 15.375], [10.44, 6.309, 18.31], [5.979, 4.518, 15.876], [10.052, 7.283, 16.184], [1.632, 1.284, 14.432], [3.708, 0.341, 14.773], [9.084, 2.282, 12.881], [7.563, 5.958, 14.196], [3.817, 4.086, 18.489], [8.512, 10.333, 16.285], [7.154, 9.325, 15.915], [10.317, 8.916, 17.867], [10.46, 1.038, 18.206], [5.581, 0.075, 16.412], [5.351, 8.105, 13.007], [6.89, 9.074, 17.907], [3.555, 9.152, 17.836]]}, "structure_after_r2SCAN": {"cell_angstrom": [10.5, 10.5, 29.0], "elements": "O Si Si Si O O O Si O O O Si Si O Si O Si Si Si O Si O O Si O O O Si Si O O O O O Si O O Si O O Si O O O O Si O O Si O O O O Si O Si O O O Si Si O O Si O O O O O O O O O O O O O O O Hf O O O Hf O O O Hf O O Hf O Hf O O O O Hf O O O Hf O O Hf O O Hf Hf Hf O O O Hf O Hf O O O O O Hf Hf Hf Hf O O O Hf Hf O O Hf O O O Hf Hf Hf O Hf O O O O Ti O O O Tb O O Tb Tb O Ti Tb O O Ti O O O Ti O O", "tags": "0011110000011011100100011010011000111010011111001101010011111000110111101221211111121212122121112112222112212112212122121212211112221222112122211111111111111111111111", "positions_angstrom": [[3.377, 3.662, 5.841], [4.443, 4.417, 6.825], [7.075, 6.437, 9.029], [5.481, 0.144, 14.886], [7.438, 9.43, 11.244], [1.631, 7.252, 14.544], [4.053, 10.207, 8.29], [3.452, 9.07, 7.287], [10.32, 10.194, 5.655], [0.429, 7.787, 6.938], [9.6, 4.135, 7.152], [3.184, 9.762, 11.92], [4.771, 0.36, 9.583], [0.727, 4.237, 5.197], [1.958, 3.911, 14.961], [4.114, 1.798, 9.741], [0.75, 7.928, 11.162], [1.226, 7.245, 8.286], [0.24, 4.218, 8.271], [2.101, 4.817, 13.635], [5.361, 7.169, 6.769], [0.87, 9.965, 8.11], [9.397, 2.346, 5.164], [7.076, 2.788, 15.594], [0.76, 1.3, 9.945], [4.699, 8.564, 6.383], [6.73, 4.538, 12.559], [9.644, 3.925, 5.566], [10.428, 0.563, 8.785], [1.902, 9.008, 11.304], [9.031, 0.014, 9.432], [4.219, 6.012, 6.702], [7.773, 5.666, 7.797], [6.551, 6.678, 5.777], [0.783, 2.796, 10.573], [4.572, 4.021, 11.03], [10.231, 3.689, 9.69], [0.819, 9.331, 6.609], [1.6, 4.904, 16.215], [2.749, 7.837, 8.124], [1.814, 3.294, 6.044], [8.118, 7.29, 9.941], [0.194, 2.795, 12.077], [2.602, 0.614, 12.502], [5.071, 6.485, 11.922], [1.152, 6.125, 13.43], [6.019, 4.172, 6.432], [0.948, 5.666, 8.382], [7.755, 0.288, 10.406], [6.396, 0.55, 9.547], [9.992, 1.498, 7.531], [7.507, 7.314, 12.62], [1.41, 1.772, 5.634], [3.758, 3.352, 9.816], [2.364, 9.515, 6.159], [7.235, 5.285, 6.287], [10.121, 5.814, 13.908], [2.222, 3.472, 10.34], [0.494, 7.76, 9.607], [5.734, 5.059, 11.423], [8.257, 8.05, 11.371], [4.112, 3.984, 8.35], [5.928, 7.349, 8.297], [10.37, 1.303, 5.95], [6.467, 5.332, 10.006], [8.163, 1.413, 11.516], [1.483, 3.366, 7.642], [0.544, 2.979, 14.81], [4.402, 9.927, 10.86], [9.801, 8.315, 11.782], [3.875, 8.694, 13.01], [8.346, 4.826, 5.171], [1.784, 9.74, 16.008], [3.552, 4.516, 21.795], [10.551, 9.765, 21.792], [3.504, 0.552, 18.016], [7.05, 7.044, 21.605], [10.555, 3.255, 17.732], [6.547, 3.555, 18.797], [3.572, 7.242, 19.402], [5.279, 5.898, 19.83], [1.767, 0.61, 19.912], [6.446, 9.616, 14.048], [10.552, 3.042, 23.181], [1.796, 8.378, 19.551], [8.8, 1.748, 23.552], [7.028, 0.456, 18.171], [1.801, 0.379, 22.075], [10.006, 0.742, 13.748], [5.3, 7.001, 23.56], [3.552, 3.041, 23.178], [8.874, 0.589, 19.928], [5.303, 0.378, 22.075], [1.711, 3.124, 19.641], [1.893, 5.865, 19.906], [6.162, 1.58, 15.111], [3.55, 1.79, 21.591], [8.819, 9.81, 18.127], [5.261, 0.912, 19.912], [1.805, 4.189, 23.612], [3.551, 9.763, 21.789], [8.801, 5.634, 22.092], [1.8, 1.748, 23.546], [8.27, 3.073, 14.445], [1.904, 4.608, 18.246], [8.802, 9.445, 23.609], [10.552, 4.518, 21.799], [7.015, 7.252, 19.443], [10.55, 8.298, 23.187], [1.767, 9.787, 17.976], [3.556, 5.913, 17.829], [5.301, 1.747, 23.547], [10.544, 1.794, 21.594], [8.646, 4.614, 18.359], [5.302, 4.188, 23.61], [10.547, 7.295, 19.503], [10.542, 7.045, 21.606], [8.798, 7.002, 23.567], [8.783, 8.388, 19.65], [7.05, 1.792, 21.592], [7.093, 5.892, 17.925], [8.801, 0.381, 22.077], [7.199, 1.862, 19.537], [5.303, 5.63, 22.088], [7.053, 3.04, 23.18], [8.302, 7.288, 15.446], [5.295, 8.477, 19.714], [8.894, 3.1, 19.669], [5.25, -0.611, 18.261], [3.551, 8.297, 23.184], [7.053, 4.517, 21.797], [1.802, 9.444, 23.606], [10.564, 1.914, 19.433], [5.3, 9.443, 23.607], [1.798, 7.002, 23.559], [8.803, 4.19, 23.613], [5.326, 4.757, 17.797], [3.394, 1.883, 19.49], [7.051, 8.296, 23.186], [8.139, 2.501, 16.854], [1.801, 5.631, 22.089], [7.052, 9.763, 21.792], [3.549, 7.041, 21.604], [8.724, 5.867, 19.959], [2.988, 2.751, 15.203], [9.729, 3.228, 16.041], [9.102, 4.891, 16.248], [5.496, 7.21, 14.651], [1.251, 6.573, 11.897], [3.44, 8.424, 15.294], [10.522, 5.806, 18.147], [6.206, 4.102, 15.996], [10.415, 6.833, 16.0], [1.837, 0.965, 14.428], [3.925, 0.101, 14.695], [9.254, 1.984, 12.892], [7.869, 5.531, 14.063], [3.801, 3.45, 18.29], [8.512, 9.872, 16.118], [7.266, 8.715, 15.719], [10.485, 8.431, 17.732], [10.548, 0.524, 17.957], [5.548, -0.753, 16.263], [5.59, 7.834, 12.998], [7.037, 8.477, 17.756], [3.6, 8.531, 17.728]]}, "notes_on_the_results": {"known_limit": "Where our DFT code holds a lanthanide's 4f shell in the core, it uses pslibrary's PAW files with an added f projector. That projector was set by agreement with VASP, so a repeat in VASP isn't wholly independent. "}, "run_times": ["melt and quench of 2 cells with the learned potential PET-MAD, 64 runs (166 atoms): 2,041 to 7,983 s each on 4 vCPUs (AMD EPYC, Intel Xeon).", "r²SCAN relaxation in our DFT code, 128 runs (166 atoms): 125 to 1,268 s each on 16 vCPUs (AMD EPYC, Intel Xeon).", "HSE06 single point in our DFT code, 4 runs (166 atoms): 578 to 921 s each on 16 vCPUs (AMD EPYC, Intel Xeon)."]}